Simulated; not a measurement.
{"formula": "Fr3UCl6", "space_group": "P2_1/c", "property": "orbital make-up of the electronic states", "method": {"name": "r²SCAN+U (U = 1 eV on uranium), with Löwdin's projections of the states", "program": "dft", "known_error": "We haven't tested it with a U on an f shell, and without a U another choice of orbitals often changes a share by 10 to 60% of itself, and typically moves a centre by 0.1 eV, or by 0.3 for an early metal's d and 0.7 for a metal's p."}, "notes": ["The DFT code projects the states on free atoms' orbitals, made orthogonal by Löwdin's method, and our own script averages over energy, so counts and shares are approximate.", "A shell's centre is the mean energy of the middle 80% of its filled states, over all its element's atoms, and its marks are the means around their 10% and 90% points. Its count includes its share of the bonds, so a formally empty shell has one too.", "Energies are from the valence-band top, and states are counted down to −12 eV, or −17 for U 6d and Cl 3p. A shell may have gaps between its marks, so its centre is a mean and needn't be a level. Weight in a distant band can pull a mark far out, and the centre too.", "The U lowers the filled states of the shell that it acts on and raises the empty ones, so these figures depend on its size.", "In reality the 5f states of U are much changed by spin–orbit coupling and by correlation, which are left out, so their figures are only a rough guide.", "The shares of the highest filled and the lowest empty state are means over any states that are degenerate with them. Those within 0.3 eV can differ, since a flatter band nearby can outweigh that state.", "The d shell of U is wide enough to take in part of the neighbours' states, so its weight in the filled states can be too high.", "The remaining notes are on the crystal's structure and ground state.", "Nearly all the compounds of Fr from which the hull is built are copies of like elements' compounds, so a missing competing phase is likelier than usual.", "The ground state's moments on uranium are the spins alone, without the orbital moments that spin–orbit coupling brings. The real moments on uranium, and their order, may be quite different, or they may vanish.", "In our tests on UO₂, CeO₂ and CeF₃, the gap in r²SCAN+U was about 1 to 3 eV too narrow (against the measured gaps in Chen and Kaltsoyannis, J. Phys. Chem. C 126, 11426, 2022; Lukens et al., Chemical Science, 2023; and Itoh et al., Journal of Luminescence, 2009).", "With spin–orbit coupling a gap in r²SCAN+U is usually too narrow, so it needn't be nearer the real one than the gap without.", "r²SCAN+U can choose the wrong magnetic order, or give one to a crystal that really has none."], "caution": "Some of these results are doubtful; see the notes after them.", "values": {"filled_shells": {"U 6d": {"electrons_per_atom": 1.7, "centre_eV": null, "lower_mark_eV": null, "upper_mark_eV": -4.2}, "U 5f": {"electrons_per_atom": 3.2, "centre_eV": -0.05, "lower_mark_eV": -2.2, "upper_mark_eV": 0.0}, "Cl 3p": {"electrons_per_atom": 5.6, "centre_eV": -3.96, "lower_mark_eV": -4.7, "upper_mark_eV": -3.5}}, "shares_within_0.3_eV_of_the_valence_band_top_percent": {"U 5f": 96, "Cl 3p": 4, "the rest": 1}, "shares_within_0.3_eV_of_the_conduction_band_bottom_percent": {"U 5f": 4, "Cl 3p": 1, "the rest": 95}, "shares_of_the_highest_filled_state_percent": {"U 5f": 96, "Cl 3p": 4}, "shares_of_the_lowest_empty_state_percent": {"the rest": 100}, "other_spins_edge_below_the_valence_band_top_eV": 3.35, "other_spins_edge_above_the_conduction_band_bottom_eV": 0.05, "top_and_bottom_have_opposite_spins": false}, "structure": {"cell": {"a": 8.205, "b": 8.804, "c": 14.062, "beta": 123.65}, "sites": [["Fr", "2a", 0, 0, 0], ["Fr", "4e", 0.2179, 0.0676, 0.7446], ["U", "2d", 0.5, 0, 0.5], ["Cl", "4e", 0.1802, 0.1706, 0.4552], ["Cl", "4e", 0.2673, 0.7397, 0.4299], ["Cl", "4e", 0.3949, 0.0536, 0.2788]], "relaxed_in": "r²SCAN+U (U = 1 eV on uranium)", "starting_structure": "a guess, made by putting other elements into another crystal's structure, with its cell estimated from like compounds, by learned potentials and a fit to DFT's volumes"}, "ground_state": {"method": "r²SCAN+U", "program": "dft", "energy_above_hull_meV_per_atom": 0, "magnetic_order": "ferromagnetic", "kind_of_order_is_decided_in_this_method": false}, "notes_on_the_results": {"notes": ["Part of U 6d lies far down, among the s bands, which pull its lower mark down to −16.2 eV, and can pull its centre too, which comes out at −6.58 eV, so neither is given as a value.", "The rest of the states lies in shells that aren't named, such as most elements' outer s, or in no orbital, as between the atoms. At the conduction-band bottom it is so large that the named shells are a poor description. Most metals' empty p shells aren't projected on, so their neighbours' counts and shares take in part of that weight.", "The remaining notes are on the crystal's structure and ground state.", "The magnetic order is undecided, since the lowest states are too close to rank with confidence. The spins lie 8.2 Å or more apart and hardly couple, so they would be paramagnetic at all but the lowest temperatures.", "The electrons with a U may settle in several states, and this is the lowest that a search found in this cell."]}, "run_times": {"this_property": ["r²SCAN+U single point with density of states (20 atoms, 3×3×3 k-mesh, 245-point k-mesh for the density of states, spin-polarised): 6.5 min on 16 vCPUs (Intel Xeon)."]}}